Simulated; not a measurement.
{"material": "amorphous Sn₇₅Ga₁₇In₈ oxide", "family": "amorphous oxide semiconductors", "design": {"base": "Sn", "second": "Ga", "second_percent": 17, "third": "In", "third_percent": 8, "fourth": null, "fourth_percent": 0}, "nominal_atomic_percent": {"Ga": 5.91, "In": 2.78, "O": 65.22, "Sn": 26.09}, "method": "One cell of this glass, which learned potentials quenched from the melt and DFT then relaxed. One cell's values scatter about the glass's. Springs kept the hot anions from pairing. So fast a quench leaves more disorder than a real glass has, and the composition may really crystallise or unmix. VASP then calculated the cells in r²SCAN+rVV10 at one k-point, without spin. A cell counts as relaxed if no force is over 0.15 eV/Å. A learned potential proposes how the ions follow a strain or a field, and directions in which it slides are pinned. That can leave one cell's modulus a fifth too high. The moduli are Voigt's averages, an upper bound. Neighbours are counted within 1.32 times the cation's usual distance to its three nearest anions, and their means are over the cations. The mean bond length averages each kind of bond's median. The formation energy is from the elements' crystals and molecules, whose runs had their own cutoff and k-meshes, with no correction. The electrons' responses are plain r²SCAN's. The spectrum is of independent electrons on a finer mesh, with the empty bands raised by HSE06's shift. Tauc's line is fitted where α is 30,000 to 200,000 per cm, and no gap is given where it ends well below the cells' lowest transitions. The index is at 633 nm, from ε∞ in a finite field, with that spectrum's dispersion.", "check_against_measurements": {"summary": "Against measurements on dense films and bulk glasses of oxides and oxynitrides, this method's mean error, and its root-mean-square error in a change, were: density 1% low and 5% (45 cases); Young's modulus 18% low and 21% (29 cases); index 1% high and 3% (34 cases); dielectric constant κ 3% low and 37% (76 cases); Tauc gap 13% low and 23% (31 cases, and 1 with no value). Over amorphous materials of all sorts, they were 1% high and 2% for 50 bond lengths, and 1% high and 13% for 53 coordination numbers. No formation energy or thermal conductivity was compared.", "properties": {"density": {"bar": "met", "least_change_taken_as_resolved": "12%"}, "Young's modulus": {"bar": "missed, with an error in a change of 21% (23% among films), against a bar of 11% and 64% for predicting no change", "least_change_taken_as_resolved": "26%"}, "refractive index": {"bar": "missed, with an error in a change of 4.1% among films, against a bar of 3.5% and 19% for predicting no change", "least_change_taken_as_resolved": "7%"}, "dielectric constant κ": {"bar": "missed, with an error in a change of 37% (45% among films), against a bar of 15% and 90% for predicting no change", "least_change_taken_as_resolved": "57%"}, "mean bond length": {"bar": "missed, with an error in a change of 2.7% among films, against a bar of 2% and 22% for predicting no change", "least_change_taken_as_resolved": "4%"}, "mean coordination number": {"bar": "missed, with an error in a change of 13% (15% among films), against a bar of 10% and 69% for predicting no change", "least_change_taken_as_resolved": "17%"}}}, "atoms_in_the_cell": {"Ga": 7, "In": 3, "O": 67, "Sn": 26}, "density_g_per_cm3": 6.583, "youngs_modulus_gpa": 156.753, "mean_coordination": 5.722, "mean_bond_length_angstrom": 2.049, "formation_energy_ev_per_atom": -1.813, "bulk_modulus_gpa": 141.021, "shear_modulus_gpa": 59.614, "failures": [], "structure_from_the_learned_potential": {"cubic_cell_side_angstrom": 10.814, "positions_angstrom": {"Ga": [[9.608, 10.635, 6.449], [8.148, 6.383, 6.539], [4.476, 9.778, 2.079], [1.867, 10.3, 4.295], [9.123, 4.622, 4.174], [8.659, 9.157, 8.882], [3.878, 8.888, 7.262]], "In": [[2.555, 1.22, 6.88], [6.401, 5.738, 2.085], [2.257, 9.373, 10.033]], "O": [[8.412, 3.571, 5.6], [9.145, 7.486, 7.694], [8.875, 9.486, 1.524], [8.3, 4.965, 2.528], [5.101, 10.365, 7.203], [0.091, 3.958, 4.369], [1.332, 1.067, 5.26], [1.344, 1.806, 10.589], [2.478, 2.849, 8.191], [8.927, 10.756, 9.912], [3.67, 3.445, 3.02], [2.686, 10.231, 2.545], [0.295, 4.597, 1.087], [8.949, 9.223, 4.674], [8.091, 4.497, 10.581], [2.812, 0.258, 8.786], [10.281, 1.259, 7.714], [4.065, 1.981, 5.579], [5.199, 2.069, 9.057], [7.732, 2.33, 8.504], [4.827, 7.823, 8.614], [0.415, 4.121, 7.0], [9.399, 6.717, 0.478], [5.394, 4.118, 0.84], [3.211, 10.168, 5.683], [8.41, 5.043, 7.88], [5.645, 4.373, 6.509], [9.182, 6.286, 5.002], [10.448, 8.698, 9.442], [0.705, 6.806, 6.055], [4.054, 9.351, 0.251], [0.593, 10.327, 0.257], [3.039, 5.931, 1.363], [6.485, 10.419, 9.791], [0.251, 6.079, 9.011], [7.677, 0.502, 2.941], [6.982, 7.397, 3.255], [6.184, 2.998, 3.66], [10.766, 7.547, 2.675], [9.411, 1.167, 5.234], [1.878, 5.678, 3.552], [5.492, 6.816, 0.496], [1.581, 7.983, 0.695], [8.104, 10.184, 7.437], [9.353, 1.855, 0.639], [6.32, 9.58, 1.458], [6.02, 9.393, 4.586], [4.111, 8.117, 3.011], [2.759, 3.902, 10.617], [7.586, 7.867, 9.661], [1.301, 2.465, 2.494], [5.599, 5.041, 9.164], [6.678, 1.162, 5.921], [1.603, 8.492, 4.287], [3.066, 5.7, 8.728], [3.653, 1.393, 0.881], [2.236, 8.526, 8.151], [0.344, 0.131, 3.093], [3.981, 7.394, 6.103], [4.931, 0.566, 3.13], [6.454, 6.933, 6.332], [6.626, 1.955, 0.711], [3.157, 4.702, 5.989], [0.035, 9.289, 6.418], [5.19, 5.571, 3.845], [9.176, 2.753, 3.121], [10.373, 3.359, 9.306]], "Sn": [[5.017, 0.231, 5.181], [3.287, 1.954, 9.802], [1.364, 4.392, 8.882], [5.378, 7.442, 4.586], [4.121, 5.51, 10.528], [6.568, 0.652, 8.034], [10.41, 8.387, 0.81], [1.585, 0.738, 1.529], [9.374, 3.237, 7.448], [4.792, 5.932, 7.415], [7.614, 9.287, 3.189], [6.536, 3.376, 9.89], [5.772, 8.56, 10.294], [4.641, 3.853, 4.882], [10.41, 1.287, 9.785], [0.425, 7.768, 7.8], [9.347, 3.787, 1.233], [7.779, 0.289, 0.762], [0.031, 1.913, 3.994], [7.732, 1.937, 4.4], [2.192, 7.469, 2.581], [1.353, 5.058, 5.435], [5.066, 2.32, 2.047], [8.944, 6.171, 9.495], [10.474, 7.973, 4.642], [2.049, 4.282, 1.985]]}}, "structure_relaxed_by_dft": {"cubic_cell_side_angstrom": 10.798, "positions_angstrom": {"Ga": [[9.57, 10.584, 6.391], [8.132, 6.363, 6.529], [4.476, 9.773, 2.073], [1.852, 10.279, 4.294], [9.114, 4.624, 4.159], [8.642, 9.141, 8.861], [3.86, 8.88, 7.243]], "In": [[2.533, 1.229, 6.873], [6.4, 5.746, 2.079], [2.248, 9.352, 10.017]], "O": [[8.392, 3.583, 5.592], [9.131, 7.49, 7.668], [8.865, 9.473, 1.533], [8.284, 4.959, 2.514], [5.088, 10.355, 7.195], [0.095, 3.947, 4.363], [1.327, 1.081, 5.247], [1.34, 1.799, 10.57], [2.474, 2.852, 8.184], [8.911, 10.736, 9.899], [3.662, 3.436, 3.016], [2.672, 10.201, 2.538], [0.304, 4.586, 1.077], [8.955, 9.235, 4.684], [8.078, 4.488, 10.562], [2.803, 0.253, 8.77], [10.266, 1.248, 7.698], [4.052, 1.984, 5.573], [5.19, 2.064, 9.042], [7.73, 2.324, 8.497], [4.812, 7.81, 8.604], [0.414, 4.112, 6.993], [9.372, 6.705, 0.487], [5.387, 4.108, 0.833], [3.199, 10.153, 5.679], [8.402, 5.029, 7.868], [5.65, 4.365, 6.502], [9.174, 6.29, 4.989], [10.439, 8.687, 9.431], [0.708, 6.787, 6.055], [4.045, 9.335, 0.247], [0.59, 10.302, 0.27], [3.051, 5.926, 1.369], [6.475, 10.404, 9.769], [0.235, 6.068, 8.999], [7.66, 0.509, 2.945], [6.994, 7.389, 3.265], [6.176, 3.001, 3.649], [10.742, 7.544, 2.678], [9.394, 1.19, 5.237], [1.863, 5.671, 3.547], [5.492, 6.81, 0.496], [1.583, 7.954, 0.692], [8.078, 10.166, 7.414], [9.346, 1.847, 0.638], [6.314, 9.569, 1.455], [6.009, 9.389, 4.581], [4.119, 8.11, 3.013], [2.764, 3.889, 10.618], [7.565, 7.842, 9.638], [1.302, 2.456, 2.489], [5.594, 5.033, 9.145], [6.665, 1.172, 5.915], [1.616, 8.462, 4.284], [3.052, 5.691, 8.722], [3.65, 1.378, 0.883], [2.229, 8.504, 8.14], [0.327, 0.123, 3.088], [3.967, 7.382, 6.086], [4.914, 0.573, 3.127], [6.441, 6.929, 6.324], [6.623, 1.947, 0.706], [3.158, 4.694, 5.984], [0.061, 9.277, 6.402], [5.18, 5.566, 3.833], [9.162, 2.743, 3.103], [10.352, 3.356, 9.302]], "Sn": [[5.002, 0.237, 5.175], [3.283, 1.945, 9.789], [1.356, 4.386, 8.889], [5.375, 7.433, 4.581], [4.121, 5.503, 10.516], [6.556, 0.656, 8.016], [10.394, 8.368, 0.817], [1.582, 0.731, 1.527], [9.364, 3.223, 7.427], [4.777, 5.92, 7.403], [7.611, 9.282, 3.196], [6.526, 3.371, 9.872], [5.762, 8.549, 10.275], [4.641, 3.849, 4.876], [10.391, 1.281, 9.763], [0.423, 7.753, 7.791], [9.337, 3.782, 1.223], [7.775, 0.286, 0.768], [0.026, 1.91, 3.982], [7.718, 1.948, 4.393], [2.205, 7.46, 2.573], [1.354, 5.045, 5.43], [5.063, 2.32, 2.038], [8.922, 6.163, 9.485], [10.469, 7.957, 4.641], [2.054, 4.274, 1.983]]}}, "run_times": ["melt and quench on the learned potential PET-MAD-S 1.6 (with VASP's single points, to correct its pressure), 6 runs (98 to 103 atoms): 3,240 to 4,739 s each on 16 vCPUs (AMD EPYC).", "r²SCAN+rVV10 relaxation in VASP, 6 runs (98 to 103 atoms): 817 to 4,015 s each on 16 vCPUs (AMD EPYC, Intel Xeon).", "r²SCAN response to a field in VASP, 4 runs (98 to 103 atoms): 2,424 to 3,093 s each on 16 vCPUs (AMD EPYC, Intel Xeon).", "r²SCAN+rVV10 force constants in VASP, 4 runs (98 to 103 atoms): 1,497 to 1,864 s each on 16 vCPUs (AMD EPYC, Intel Xeon).", "r²SCAN+rVV10 elastic constants in VASP, 6 runs (98 to 103 atoms): 2,388 to 3,874 s each on 16 vCPUs (AMD EPYC, Intel Xeon).", "HSE06 levels in VASP, 4 runs (98 to 103 atoms): 281 to 424 s each on 16 vCPUs (AMD EPYC).", "r²SCAN optical spectrum in VASP, 4 runs (98 to 103 atoms): 1,111 to 2,348 s each on 16 vCPUs (AMD EPYC, Intel Xeon).", "r²SCAN response to a field in VASP (again, by damped steps, as the Born charges had missed their sum rule) (103 atoms): 4,614 s on 16 vCPUs (Intel Xeon)."]}